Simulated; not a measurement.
{"formula": "W2NiIr", "space_group": "Pmmm", "property": "plasma frequency and Fermi velocity", "method": {"name": "r²SCAN", "program": "The DFT code and BoltzTraP2 26.3.1", "known_error": "In our tests on 28 metals, its plasma frequencies missed the measured ones by 13% in the median and were mostly too high, most of all in the magnets Fe and FeSn, at 1.7 and 2.6 times the measured."}, "notes": ["BoltzTraP2 interpolated the bands from 3942 irreducible k-points. The sums over the Fermi surface are at 300 K, without spin–orbit coupling. The plasma frequency is Drude's, unscreened. All electrons are taken to have one mean free path λ, which isn't calculated. Correlations that make electrons heavier are left out."], "structure": {"cell": {"a": 2.72, "b": 3.876, "c": 5.339}, "sites": [["W", "2q", 0, 0, 0.2448], ["Ni", "1f", 0.5, 0.5, 0], ["Ir", "1h", 0.5, 0.5, 0.5]], "relaxed_in": "r²SCAN", "starting_structure": "a calculated one from the Alexandria database"}, "values": {"plasma_frequency_eV": 5.53, "rms_fermi_velocity_1e5_m_per_s": 5.18, "resistivity_times_mean_free_path_1e-16_ohm_m2": 9.54, "lowest_plasma_frequency_eV": 4.97, "highest_plasma_frequency_eV": 6.5, "resistivity_times_mean_free_path_along_best_axis_1e-16_ohm_m2": 7.3, "resistivity_times_mean_free_path_along_worst_axis_1e-16_ohm_m2": 12.0}, "ground_state": {"method": "r²SCAN", "program": "dft", "energy_above_hull_meV_per_atom": 92, "magnetic_order": "none"}, "notes_on_the_results": {"notes": ["The plasma frequency is 6.50 eV along a, 5.00 along b and 4.97 along c, with a root mean square of 5.53. On their own k-mesh, these sums have 0.61 states per eV and atom at the Fermi level.", "The resistivity times λ is 7.30 × 10⁻¹⁶ Ω m² along a, 10.6 along b and 12.0 along c, with a harmonic mean of 9.54."]}, "run_times": {"this_property": ["r²SCAN single point with band energies, 7 runs (4 atoms, 700 k-points): from 12 s (bands at 230 k-points) to 27 s (bands at 320 k-points) on 4 vCPUs (Intel Xeon), summing to 2.2 min.", "r²SCAN single point with band energies, 4 runs (4 atoms, 700 k-points): from 4 s (bands at 986 k-points) to 11 s (bands at 985 k-points) on 16 vCPUs, summing to 32 s.", "BoltzTraP2, band interpolation and Boltzmann transport, 3 runs (4 atoms): from 15 s (5 bands, 230 irreducible k-points) to 26 s (6 bands, 1,467 irreducible k-points) on 4 vCPUs (AMD EPYC), summing to 56 s.", "BoltzTraP2, band interpolation and Boltzmann transport (4 atoms, 6 bands, 3,942 irreducible k-points): 57 s on 32 vCPUs (Intel Xeon).", "Together these used 51 vCPU-minutes."]}}